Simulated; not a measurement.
{"material": "amorphous Ta₀.₆Y₀.₄O₂.₁ on GaN", "family": "amorphous insulators on GaN and silicon carbide", "design": {"channel": "GaN", "host": "Ta", "guest": "Y", "share": 0.4, "nitrogen": 0}, "what": "one cell of amorphous Ta₀.₆Y₀.₄O₂.₁", "formula": "Ta19Y13O67", "method": "Quenched from the melt with the learned potential PET-MAD, which also gave the vibrations, and relaxed with its cell in r²SCAN (our DFT code). The gap with vibrations is from one snapshot, so its difference from the gap at rest is noisy. A gap is at Γ. It passes over one filled level for every 20 anions, and up to as many empty ones that are spread over fewer than ten atoms. The optical permittivity is from r²SCAN in VASP.", "check_against_measurements": {"summary": "Barriers for holes were compared with 18 photoemission values from three groups, mostly of simple oxides on GaN. A change of insulator within one group's values was 0.63 eV off, against 1.03 eV for predicting no change, but among the metal oxides alone it was hardly better than predicting no change. Barriers for electrons failed the same check (1.6 eV off, no better than no change), and oxynitrides, the interface's own dipole and the other properties are unchecked.", "properties": {"barrier for holes": {"bar": "missed, with an error in a change of 0.63 eV, where 0.5 was allowed and predicting no change gives 1.03", "least_change_taken_as_resolved": "0.65 eV"}}, "failed": {"barrier for electrons": "an error in a change of 1.63 eV, against a bar of 0.50 and 1.60 for predicting no change"}}, "known_limit": "Against 12 measured cases on GaN and SiC, ten of this method's conduction edges were within about 0.8 eV, as often high as low. MgO's was about 3 eV too low, and that of an oxide of Al and Ti 1.5 eV too high. So a change in the barrier for electrons between insulators was no better than predicting none.", "caveats": ["By our own rule, a cell is partly crystallised if its cations' strongest Bragg peak is over half a perfect crystal's. Glassy ones have 0.15 to 0.4 of it, and some lie between.", "The hybrid's gaps of these glasses can miss those of real films by about 2 eV either way. Silica's is 9.9 eV against a measured 8.9 (Afanas'ev and Stesmans, 2000), and MgO's barriers on GaN are 2.3 eV for holes and 0.1 for electrons, against a measured 1.2 and 2.8 (Supardan and colleagues, 2019)."], "quench_ps": 14.1, "partly_crystallised": false, "density_g_cm3": 6.382, "optical_permittivity_zz": 3.716, "gap_ev": {"r2scan": 4.347, "hse06": 5.432, "dielectric_dependent_pbe0": 6.382, "dielectric_dependent_pbe0_with_vibrations": 6.358}, "cations": {"Ta": {"anions_around": 5.684, "median_bond_angstrom": 1.965}, "Y": {"anions_around": 6.846, "median_bond_angstrom": 2.311}}, "largest_force_left_ev_angstrom": 0.347, "structure_from_learned_potential": {"lattice_angstrom": [[11.372, 0.0, 0.0], [0.0, 11.372, 0.0], [0.0, 0.0, 11.372]], "sites_fractional": [["O", 0.5256, 0.7751, 0.4977], ["Ta", 0.5749, 0.085, 0.7813], ["Ta", 0.2694, 0.072, 0.9256], ["O", 0.0019, 0.5029, 0.0426], ["O", 0.5182, 0.6911, 0.2764], ["O", 0.6837, 0.0458, 0.1845], ["O", 0.963, 0.0134, 0.2221], ["Ta", 0.7088, 0.1624, 0.5441], ["O", 0.884, 0.1888, 0.5701], ["O", 0.4304, 0.1228, 0.8595], ["Y", 0.8586, 0.1821, 0.2353], ["O", 0.2084, 0.1465, 0.7839], ["O", 0.9237, 0.0654, 0.8441], ["O", 0.542, 0.1428, 0.6233], ["O", 0.7757, 0.6275, 0.0507], ["Ta", 0.1764, 0.7289, 0.2709], ["O", 0.0292, 0.6897, 0.9213], ["O", 0.3991, 0.7432, 0.6873], ["Y", 0.209, 0.7654, 0.9703], ["O", 0.5657, 0.472, 0.9865], ["O", 0.0835, 0.7722, 0.1342], ["Ta", 0.0764, 0.324, 0.0081], ["O", 0.302, 0.7629, 0.1465], ["O", 0.2205, 0.3493, 0.083], ["Y", 0.6892, 0.9102, 0.0432], ["O", 0.8706, 0.4454, 0.6353], ["O", 0.1778, 0.334, 0.3065], ["O", 0.1878, 0.5719, 0.2911], ["Y", 0.4753, 0.2957, 0.9748], ["O", 0.7769, 0.1001, 0.3935], ["Ta", 0.8041, 0.1796, 0.8912], ["Y", 0.9872, 0.9997, 0.0328], ["O", 0.5592, 0.1539, 0.3888], ["O", 0.5117, 0.8916, 0.1113], ["O", 0.4693, 0.2932, 0.1721], ["O", 0.5331, 0.9249, 0.7543], ["O", 0.7823, 0.5394, 0.8371], ["Ta", 0.0297, 0.7798, 0.5673], ["O", 0.6656, 0.9774, 0.5247], ["O", 0.9074, 0.3278, 0.3726], ["O", 0.9407, 0.6364, 0.2345], ["Y", 0.3869, 0.1245, 0.4768], ["Ta", 0.9538, 0.3496, 0.5322], ["O", 0.6759, 0.31, 0.4857], ["O", 0.9854, 0.3005, 0.1452], ["Y", 0.2564, 0.4411, 0.4551], ["Ta", 0.6421, 0.0056, 0.3334], ["O", 0.1567, 0.9488, 0.9555], ["Y", 0.7142, 0.5653, 0.6524], ["Y", 0.9749, 0.5211, 0.808], ["O", 0.3582, 0.9021, 0.9065], ["Ta", 0.4658, 0.7935, 0.839], ["O", 0.7014, 0.6428, 0.4694], ["O", 0.7003, 0.2953, 0.2218], ["Y", 0.907, 0.8442, 0.2856], ["O", 0.2917, 0.1152, 0.2999], ["O", 0.2986, 0.2632, 0.5807], ["O", 0.3557, 0.6679, 0.8888], ["O", 0.0424, 0.9219, 0.6404], ["O", 0.5697, 0.4775, 0.3338], ["Y", 0.0198, 0.4498, 0.2682], ["Ta", 0.2339, 0.3199, 0.7226], ["O", 0.4803, 0.9498, 0.3409], ["Y", 0.4021, 0.5446, 0.7294], ["O", 0.0688, 0.7877, 0.3851], ["Ta", 0.3012, 0.2561, 0.2262], ["O", 0.9038, 0.3103, 0.8924], ["Ta", 0.4382, 0.8232, 0.2341], ["Ta", 0.9396, 0.6618, 0.0683], ["O", 0.369, 0.3638, 0.8155], ["Ta", 0.5742, 0.314, 0.3143], ["Ta", 0.6577, 0.5915, 0.9349], ["Ta", 0.3492, 0.7994, 0.534], ["O", 0.8705, 0.8347, 0.0777], ["O", 0.7267, 0.7611, 0.6697], ["O", 0.8372, 0.1284, 0.0432], ["O", 0.1203, 0.3897, 0.8488], ["Ta", 0.7063, 0.8129, 0.5216], ["O", 0.5711, 0.6189, 0.7878], ["O", 0.7141, 0.8531, 0.3288], ["Y", 0.02, 0.1017, 0.6911], ["O", 0.1952, 0.7434, 0.5692], ["O", 0.9808, 0.664, 0.6679], ["O", 0.2387, 0.4735, 0.6534], ["O", 0.3348, 0.9555, 0.559], ["Ta", 0.535, 0.6031, 0.4354], ["O", 0.5397, 0.515, 0.5823], ["O", 0.3911, 0.3161, 0.3694], ["O", 0.1095, 0.1628, 0.9854], ["O", 0.3686, 0.6083, 0.4681], ["O", 0.7346, 0.1471, 0.7179], ["O", 0.075, 0.285, 0.6358], ["O", 0.876, 0.8195, 0.4884], ["O", 0.6877, 0.0167, 0.8928], ["O", 0.3261, 0.1516, 0.057], ["O", 0.5964, 0.7594, 0.9475], ["O", 0.0618, 0.462, 0.47], ["O", 0.3013, 0.8083, 0.3594], ["O", 0.6352, 0.2315, 0.8944]]}, "structure_after_r2scan": {"lattice_angstrom": [[11.644, 0.374, 0.306], [0.374, 10.729, 0.122], [0.306, 0.122, 11.822]], "sites_fractional": [["O", 0.5142, 0.7825, 0.5107], ["Ta", 0.5836, 0.0778, 0.7869], ["Ta", 0.2635, 0.0849, 0.9278], ["O", 0.9582, 0.5118, 0.96], ["O", 0.5182, 0.7245, 0.2954], ["O", 0.6933, 0.0499, 0.1911], ["O", 0.9542, 0.0197, 0.225], ["Ta", 0.7326, 0.1552, 0.5609], ["O", 0.9063, 0.1814, 0.5669], ["O", 0.4369, 0.1237, 0.862], ["Y", 0.8561, 0.2055, 0.2301], ["O", 0.2093, 0.1382, 0.7838], ["O", 0.9225, 0.0268, 0.8696], ["O", 0.5605, 0.1486, 0.637], ["O", 0.7652, 0.6671, 0.004], ["Ta", 0.2065, 0.7274, 0.3072], ["O", 0.0499, 0.7461, 0.9789], ["O", 0.3874, 0.7574, 0.6948], ["Y", 0.229, 0.7662, 0.0196], ["O", 0.5779, 0.4652, 0.9924], ["O", 0.11, 0.7912, 0.1966], ["Ta", 0.0662, 0.3588, 0.0023], ["O", 0.326, 0.7632, 0.178], ["O", 0.1701, 0.436, 0.0789], ["Y", 0.685, 0.8776, 0.05], ["O", 0.883, 0.4646, 0.5904], ["O", 0.1626, 0.2508, 0.2451], ["O", 0.2145, 0.553, 0.299], ["Y", 0.4713, 0.3036, 0.9569], ["O", 0.7874, 0.1112, 0.3989], ["Ta", 0.7996, 0.1547, 0.8945], ["Y", 0.9895, 0.9923, 0.0445], ["O", 0.5831, 0.1907, 0.397], ["O", 0.5127, 0.9155, 0.1204], ["O", 0.4646, 0.282, 0.1523], ["O", 0.5431, 0.9156, 0.7599], ["O", 0.7638, 0.5083, 0.8109], ["Ta", 0.0242, 0.7794, 0.5823], ["O", 0.6714, 0.9718, 0.525], ["O", 0.9193, 0.3356, 0.3634], ["O", 0.9535, 0.6132, 0.1947], ["Y", 0.4304, 0.1265, 0.5038], ["Ta", 0.9673, 0.3394, 0.5126], ["O", 0.7031, 0.3219, 0.5607], ["O", 0.9636, 0.3392, 0.1296], ["Y", 0.2861, 0.4383, 0.4559], ["Ta", 0.6668, 0.0134, 0.3404], ["O", 0.1753, 0.9649, 0.0075], ["Y", 0.686, 0.5162, 0.6357], ["Y", 0.9536, 0.4751, 0.7669], ["O", 0.3518, 0.9126, 0.9058], ["Ta", 0.4544, 0.7895, 0.8389], ["O", 0.6835, 0.6221, 0.4608], ["O", 0.6916, 0.3306, 0.2258], ["Y", 0.9312, 0.8331, 0.291], ["O", 0.3233, 0.0347, 0.2326], ["O", 0.3133, 0.2662, 0.5815], ["O", 0.3464, 0.6648, 0.8962], ["O", 0.0095, 0.9349, 0.6401], ["O", 0.4981, 0.4679, 0.3473], ["Y", 0.0611, 0.4367, 0.2589], ["Ta", 0.2281, 0.323, 0.7159], ["O", 0.504, 0.9794, 0.3569], ["Y", 0.3799, 0.5529, 0.7289], ["O", 0.0751, 0.7536, 0.4126], ["Ta", 0.3104, 0.2011, 0.2096], ["O", 0.8929, 0.2707, 0.8183], ["Ta", 0.4308, 0.8722, 0.2474], ["Ta", 0.927, 0.6648, 0.0476], ["O", 0.3535, 0.3652, 0.8103], ["Ta", 0.5483, 0.3148, 0.2831], ["Ta", 0.6533, 0.5838, 0.9138], ["Ta", 0.3384, 0.8163, 0.546], ["O", 0.8682, 0.8372, 0.1019], ["O", 0.717, 0.724, 0.6583], ["O", 0.84, 0.1583, 0.0422], ["O", 0.1168, 0.3892, 0.8392], ["Ta", 0.711, 0.7937, 0.5195], ["O", 0.5521, 0.6052, 0.7877], ["O", 0.7341, 0.8476, 0.3364], ["Y", 0.0092, 0.1137, 0.72], ["O", 0.1907, 0.7674, 0.5917], ["O", 0.9908, 0.6611, 0.6892], ["O", 0.2347, 0.4825, 0.6425], ["O", 0.3284, 0.9829, 0.5708], ["Ta", 0.5196, 0.6201, 0.4326], ["O", 0.5055, 0.5191, 0.5776], ["O", 0.369, 0.2629, 0.3508], ["O", 0.1078, 0.1837, 0.9798], ["O", 0.3486, 0.6379, 0.4594], ["O", 0.7545, 0.0988, 0.7162], ["O", 0.0725, 0.2984, 0.647], ["O", 0.8757, 0.7974, 0.4956], ["O", 0.6878, 0.0055, 0.9091], ["O", 0.3178, 0.1931, 0.0373], ["O", 0.5722, 0.7544, 0.946], ["O", 0.1044, 0.4067, 0.4463], ["O", 0.2984, 0.8503, 0.3798], ["O", 0.6354, 0.2319, 0.874]]}, "run_times": ["r²SCAN and HSE06 on the channel's crystal in our DFT code (4 atoms): 11 s on 16 vCPUs (Intel Xeon).", "melt, quench and vibrations of the glass with PET-MAD, 6 runs (99 atoms): 1,060 to 2,200 s each on 4 vCPUs (AMD EPYC, Intel Xeon).", "r²SCAN relaxation of the glass in our DFT code, 6 runs (99 atoms): 220 to 513 s each on 16 vCPUs (AMD EPYC, Intel Xeon).", "levels of the glass in our DFT code, once with HSE06 and twice with dielectric-dependent PBE0, 6 runs (99 atoms): 176 to 459 s each on 16 vCPUs (AMD EPYC, Intel Xeon).", "melt and quench of the insulator on the channel with PET-MAD, 10 runs (276 atoms): 1,304 to 1,687 s each on 16 vCPUs (AMD EPYC).", "r²SCAN relaxation of the stack in our DFT code, 10 runs (366 atoms): 372 to 1,172 s each on 16 vCPUs (AMD EPYC, Intel Xeon)."]}